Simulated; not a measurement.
{"formula": "Ti12NbSn3", "space_group": "Pmmm", "property": "relaxed structure and formation energy", "method": {"name": "r²SCAN", "program": "dft", "known_error": "On alloys and other crystals with few anions or none in our tests, it missed measured formation enthalpies by 0.05 eV per atom and volumes by 1.5% on average. Its competing phases and elements may have used any of our builds. Put on one zero, their energies agreed within 0.13 meV per atom in nine of ten, but about one magnetic run in fifty ended in another state."}, "notes": ["A learned potential took the relaxation's first steps, and DFT finished it. No distortion of lower symmetry was looked for, except any that an order of spins or orbitals brings, so the crystal may be unstable against one.", "The values with spin–orbit coupling rest on a further run, with no atom moved and the spins started along c. All the others leave it out.", "The hull is built from a list of measured and predicted phases of these elements, in the same method. Most of those were relaxed by a learned potential and then loosely by DFT, which in a few left the potential's cell as it was.", "In our tests the cohesive energies of 22 transition metals missed by 0.4 eV per atom on average, and a compound carries its elements' errors in proportion.", "The states at the Fermi level are averaged over about 0.1 eV.", "A label such as Ti1 counts that element's sites, in the structure's order.", "The formation energy is relative to ω-Ti (lower in r²SCAN than its usual form), bcc Nb and grey Sn.", "Our list of phases has no other structure of this formula, so none was compared.", "r²SCAN puts grey tin, the reference for Sn, about 0.1 eV per atom too far below white tin, the metal (against the real difference in Mehl et al., arXiv:2010.07168). So a metal's formation energy can be about 0.1 eV too high for each Sn atom, as our fit to measured intermetallics also finds, with a wide scatter. That changes its energy above the hull only where elemental Sn is a competing phase.", "r²SCAN can give a metal moments that are too large, or that the real one lacks, and can choose the wrong order."], "caution": "Some of these results are doubtful; see the notes after them.", "structure": {"cell": {"a": 5.246, "b": 5.28, "c": 10.382}, "sites": [["Ti", "2i", 0.2529, 0, 0], ["Ti", "2j", 0.2519, 0, 0.5], ["Ti", "2r", 0, 0.5, 0.1249], ["Ti", "2r", 0, 0.5, 0.3794], ["Ti", "4v", 0.5, 0.2498, 0.2411], ["Nb", "1f", 0.5, 0.5, 0], ["Sn", "1h", 0.5, 0.5, 0.5], ["Sn", "2q", 0, 0, 0.252]], "relaxed_in": "r²SCAN", "before_relaxation": {"source": "a calculated one from the Alexandria database", "space_group": "Pmmm", "cell": {"a": 5.227, "b": 5.245, "c": 10.411}, "sites": [["Ti", "2i", 0.2573, 0, 0], ["Ti", "2j", 0.2507, 0, 0.5], ["Ti", "2r", 0, 0.5, 0.1268], ["Ti", "2r", 0, 0.5, 0.3796], ["Ti", "4v", 0.5, 0.2517, 0.2425], ["Nb", "1f", 0.5, 0.5, 0], ["Sn", "1h", 0.5, 0.5, 0.5], ["Sn", "2q", 0, 0, 0.2514]]}}, "values": {"formation_energy_eV_per_atom": -0.232, "energy_above_hull_meV_per_atom": 30, "cohesive_energy_eV_per_atom": 4.76, "band_gap_eV": 0.0, "states_at_fermi_level_per_eV_per_atom": 0.98, "unenhanced_sommerfeld_coefficient_mJ_per_K2_per_mol_of_atoms": 2.3, "density_g_per_cm3": 5.91, "volume_Å3_per_atom": 17.97, "magnetic_order": "ferrimagnetic", "kind_of_order_is_decided_in_this_method": false, "net_moment_μB_per_formula_unit": 5.52, "formation_energy_with_spin_orbit_eV_per_atom": -0.232, "band_gap_with_spin_orbit_eV": 0.0, "states_at_fermi_level_with_spin_orbit_per_eV_per_atom": 0.98, "dimensions_of_bonding": 3, "is_polar": false, "nearest_neighbours_Å": {"Ti–Ti": 2.5, "Ti–Nb": 2.83, "Ti–Sn": 2.89}, "neighbours": {"Ti1 and Ti3": "10 Ti (2 at 2.59 to 2.65 and 8 at 3.11 to 3.23 Å), 2 Sn at 2.93 to 2.95 Å and 2 Nb at 2.93 to 2.94 Å", "Ti2 and Ti4": "10 Ti (2 at 2.50 to 2.64 and 8 at 3.21 to 3.27 Å) and 4 Sn at 2.89 to 2.95 Å", "Ti5": "10 Ti (2 at 2.64 and 8 at 3.11 to 3.27 Å), 1 Nb at 2.83 Å and 3 Sn (2 at 2.94 and 1 at 2.99 Å)", "Nb": "12 Ti (4 at 2.83, 4 at 2.93 and 4 at 2.94 Å) [icosahedron]", "Sn1 and Sn2": "12 Ti at 2.89 to 2.99 Å [distorted icosahedron]"}, "lowest_mixture_of_other_formulas": [{"formula": "Ti3Sn", "space_group": "Pm-3n", "share_of_atoms": 0.5, "formation_energy_eV_per_atom": -0.344, "structure_is_by_analogy": true}, {"formula": "Ti2NbSn", "space_group": "Cmcm", "share_of_atoms": 0.25, "formation_energy_eV_per_atom": -0.358, "structure_is_from": "OQMD"}, {"formula": "Ti", "share_of_atoms": 0.25}], "energy_above_that_mixture_meV_per_atom": 30}, "notes_on_the_results": {"notes": ["The magnetic order is undecided, since the lowest states are too close to rank with confidence."]}, "run_times": {"relaxation_and_ground_state": ["The learned potential PET-MAD, first guess at the structure, which DFT may not use (16 atoms): 16 s on 4 vCPUs (AMD EPYC).", "r²SCAN single point, 2 runs (16 atoms): 22 s (180 k-points, light settings) and 24 s (36 k-points, spin-polarised) on 4 vCPUs (Intel Xeon).", "r²SCAN single point, 47 runs (spin-polarised): from 10 s (16 atoms, 180 k-points, light settings) to 4.4 min (32 atoms, 80 k-points, light settings) on 16 vCPUs, summing to 35 min.", "r²SCAN relaxation, 4 runs (spin-polarised): from 18 s (16 atoms, 144 k-points, 2 steps) to 81 s (32 atoms, 64 k-points, 6 steps) on 16 vCPUs (AMD EPYC), summing to 2.5 min.", "r²SCAN single point, 12 runs (spin-polarised, light settings): from 77 s to 18 min (both of those: 32 atoms, 80 k-points) on 16 vCPUs (AMD EPYC), summing to 56 min.", "r²SCAN single point with band energies (16 atoms, 320 k-points, bands at 170 k-points, spin-polarised): 54 s on 16 vCPUs (AMD EPYC).", "r²SCAN single point with density of states (16 atoms, 64 k-points, 512-point k-mesh for the density of states, spin-polarised): 55 s on 16 vCPUs (Intel Xeon).", "r²SCAN+SOC single point with density of states (16 atoms, 64 k-points, 512-point k-mesh for the density of states): 83 s on 16 vCPUs (AMD EPYC).", "Together these used 26 vCPU-hours."]}}